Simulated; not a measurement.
{"formula": "CrNiIr2", "space_group": "P4/mmm", "property": "magnetic ground state among collinear orders", "method": {"name": "r²SCAN", "program": "dft", "known_error": "On metals of V to Ni other than oxides and halides in our tests, it told rightly whether a magnet has a net moment or is an antiferromagnet in 82 of 96, made strong magnets' net moments 14% too large on average, and gave moments to 13 of 22 that have no magnetic order. Its competing phases and elements may have used any of our builds. Put on one zero, their energies agreed within 0.13 meV per atom in nine of ten, but about one magnetic run in fifty ended in another state."}, "notes": ["The moments are spins alone, and a site's is that within a sphere whose radius is about 0.4 of its atom's shortest bond.", "The values with spin–orbit coupling rest on a further run, with no atom moved and the spins started along c. All the others leave it out.", "The polarisation is averaged over about 0.1 eV.", "Moments that are too large can reverse the polarisation's sign, as they do in iron.", "r²SCAN puts the magnetic metals Cr, Fe and Co too low in energy beside many of their compounds, so one that has been made can seem unstable, most of all where that element is among its competing phases.", "In our tests r²SCAN made most magnetic metals' net moments too large, a few by over half. A weak moment can be several times too large, and even a large one may not be real."], "caution": "Some of these results are doubtful; see the notes after them.", "structure": {"cell": {"a": 3.786, "c": 3.613}, "sites": [["Cr", "1a", 0, 0, 0], ["Ni", "1c", 0.5, 0.5, 0], ["Ir", "2e", 0, 0.5, 0.5]], "relaxed_in": "r²SCAN", "starting_structure": "a calculated one from the Alexandria database"}, "values": {"magnetic_order": "ferrimagnetic", "kind_of_order_is_decided_in_this_method": true, "net_moment_μB_per_formula_unit": 1.54, "magnetisation_T": 0.35, "site_moments_μB": {"Cr": 2.45, "Ni": -0.39, "Ir": -0.3}, "spin_polarisation_at_fermi_level_percent": 37, "with_spin_orbit": {"sizes_of_spin_moments_μB": {"Cr": 2.45, "Ni": 0.37, "Ir": 0.29}, "net_spin_moment_μB_per_formula_unit": 1.58}, "without_it_on_the_same_k_points": {"sizes_of_spin_moments_μB": {"Cr": 2.45, "Ni": 0.42, "Ir": 0.31}, "net_spin_moment_μB_per_formula_unit": 1.49}, "list_of_orders": [{"order": "parallel spins on Cr with Ni opposed", "energy_meV_per_magnetic_atom": 0}, {"order": "spins opposed in all of the Cr–Cr pairs at 3.62 Å and all at 3.78 Å", "energy_meV_per_magnetic_atom": 56}, {"order": "spins opposed in half of the Cr–Cr pairs at 3.62 Å and none at 3.78 Å", "energy_meV_per_magnetic_atom": 60}, {"order": "spins opposed in all of the Cr–Cr pairs at 3.62 Å and none at 3.78 Å", "energy_meV_per_magnetic_atom": 104}]}, "ground_state": {"method": "r²SCAN", "program": "dft", "energy_above_hull_meV_per_atom": 65}, "notes_on_the_results": {"notes": ["By their coarse meshes of k-points, the list's energies can be several meV off.", "This is the lowest state found from nine collinear starts. The list's distances and energies, per Cr, are from rougher runs with fewer k-points, on the structure relaxed from parallel spins. With the two compared states relaxed and with the full k-points, the best other state whose large spins aren't parallel lies 55 meV per Cr higher. The list leaves out further states, from +117 up."]}}